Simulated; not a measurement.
{"formula": "Sr8Ni", "space_group": "Fm-3m", "property": "electron–phonon coupling and superconductivity", "method": {"name": "An attempt at harmonic phonons and their coupling to the electrons by linear response in r²SCAN, without spin–orbit coupling, and then at the isotropic Eliashberg equations, with an assumed μ* of 0.13, the conventional value (arXiv:cond-mat/9604124), which we take at the phonons' root mean square energy", "program": "dft", "known_error": "In our tests on 39 superconductors it gave 0.3 to 5.5 times the measured transition temperature, and typically 1.3 times, on 20 its λ was typically 1.5 times the value inferred from experiment, and a few metals that hardly superconduct, or don't, got transitions of up to 12 K."}, "notes": ["The remaining notes are on the crystal's structure and ground state.", "r²SCAN can give a metal moments that are too large, or that the real one lacks, and can choose the wrong order."], "caution": "Some of these results are doubtful; see the notes after them.", "structure": {"cell": {"a": 12.17}, "sites": [["Sr", "8c", 0.25, 0.25, 0.25], ["Sr", "24e", 0.2431, 0, 0], ["Ni", "4a", 0, 0, 0]], "relaxed_in": "r²SCAN", "starting_structure": "a guess, made by putting other elements into another crystal's structure, and relaxing or resizing it with learned potentials"}, "values": {"electron_phonon_coupling_lambda": null, "superconducting_temperature_K": null}, "ground_state": {"method": "r²SCAN", "program": "dft", "energy_above_hull_meV_per_atom": 12, "magnetic_order": "ferromagnetic", "kind_of_order_is_decided_in_this_method": false}, "notes_on_the_results": {"notes": ["No value is given. The ground state has moments, which a run in PBEsol didn't keep, and this calculation is of the crystal without them.", "The run's numbers follow all the same. They may be far off.", "The DFT code relaxed the crystal again in r²SCAN, where its volume is 0.5% smaller. Linear response gave its harmonic phonons and their coupling to the electrons, on a mesh that stands for a supercell 12 Å wide. The electrons' smearing of 0.4 eV, with which the phonons were calculated, can hide a weak charge-density wave. For the sums over the Fermi surface, the phonons and their coupling were interpolated onto a much denser mesh.", "Coupling: λ = 0.13, with 0.96 states per eV per atom at r²SCAN's Fermi level. The phonons that couple have a logarithmic mean of 7.5 meV and a root mean square of 9.3 meV, so λ⟨ω²⟩ = 11 meV². That product goes inversely as the mass of the atoms that move, so it weighs light atoms most, and compares the strength of scattering only between crystals of like masses. The highest phonon is 16.6 meV.", "Phonons under 8.3 meV give half of λ. By wavevector, the 46% of the zone that couples most strongly gives half. The three lowest of the 27 branches give 23%. By the atoms that move, Sr gives 0.12 and Ni gives 0.01.", "Transition: the isotropic Eliashberg equations give none down to 0.1 K with an assumed repulsion of μ* = 0.13, or even 0.10.", "The coupling makes the electrons 1 + λ = 1.13 times as heavy, and with that their heat capacity over the temperature is γ = 22.91 mJ/(mol K²) per formula unit. The bands alone give a plasma energy of E = 2.0 eV and a Fermi speed of v = 0.28 × 10⁶ m/s, in the mean over directions. With no isotropic transition, no gap, penetration depth or coherence length is given.", "With an eighth of the points on the mesh for the Fermi surface, λ comes out within 1%. The density of states on the mesh for the Fermi surface is 3% above the converged one, so λ is probably about as much too high. The figure that is given for the states at the Fermi level is the converged one, and not the mesh's. The phonons' own mesh wasn't refined. At q = (0.5, 0.5, 0.5) in the reciprocal axes of the cell that is given, where a distortion would double the primitive cell, the phonons are merely interpolated, so an instability there could be missed.", "The remaining notes are on the crystal's structure and ground state.", "The magnetic order is undecided, since a rougher run with opposed spins, which are slight within the atomic spheres, ended near or below parallel spins and wasn't followed up."]}, "run_times": {"this_property": ["r²SCAN single point (9 atoms, 3×3×3 k-mesh): 12 s on 4 vCPUs (Intel Xeon).", "r²SCAN relaxation (9 atoms, 5×5×5 k-mesh, 4 steps): 35 s on 4 vCPUs (Intel Xeon).", "r²SCAN relaxation (9 atoms, 6×6×6 k-mesh, 2 steps): 7 s on 16 vCPUs (Intel Xeon).", "r²SCAN DFPT electron–phonon coupling with its ground state, Boltzmann resistivity and Eliashberg equations (9 atoms, 108 k-points, 4-point q-mesh, 2,048-point fine k- and q-mesh): 55 min on 32 vCPUs (Intel Xeon).", "Together these used 30 vCPU-hours."]}}